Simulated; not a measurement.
{"formula": "Tl3Cu3Ta2S8", "space_group": "C2", "property": "point defect", "of": {"defect": "W on Ta's site"}, "method": {"name": "r²SCAN+rVV10 supercell at one k-point, searched from several starting structures in PBEsol, corrected for its size, and set against HSE06's band edges", "program": "VASP 6.6.1, with our DFT code for the band edges and the permittivity, and pydefect 0.10.1 for the correction"}, "notes": ["Charges from +1 to −3 were calculated, in a supercell of 64 atoms whose images lie 11.7 Å apart. There, at one mean-value k-point, away from Γ, VASP relaxed 23 defect structures with PBEsol, and then, with r²SCAN+rVV10, the best at each charge that the defect held. A relaxation stops, often at its first step in the second functional, once it is predicted to gain under 4 meV more in the first or 8 meV in the second, and that gain is counted. One that runs out of steps may have up to 50 meV left. The size correction (after Kumagai and Oba) uses a static permittivity of 13.4 to 18.8 by axis.", "Where W has a partly filled d or f shell, its levels are less sure, since r²SCAN misplaces such a shell.", "Each charge's spin was chosen at a k-point that splits degenerate levels, and in PBEsol unless another came close there, so a higher one may be the true one. Only the nearest neighbours are listed, so longer bonds may be left out. In such a compound of Tl, HSE06's gap may be too wide as well as too narrow, and the levels' depths err with it. The edges' error also passes into the formation energies of charged states, and of those with a shallow or localised carrier.", "The remaining notes are on the crystal's structure and ground state.", "r²SCAN+rVV10 puts Cu's and Ag's filled d levels too high, so such a compound's gap is typically 0.6 to 1.1 eV too narrow, and can close.", "With spin–orbit coupling a gap in r²SCAN+rVV10 is usually too narrow, so it needn't be nearer the real one than the gap without."], "caution": "Some of these results are doubtful; see the notes after them.", "values": {"host_band_gap_eV": 2.62, "stable_charges": [1, 0, -1], "transition_levels": [{"charges": "+1/0", "above_valence_band_eV": 1.69, "below_conduction_band_eV": 0.93, "kind": "electron localised at the defect"}, {"charges": "0/-1", "above_valence_band_eV": null, "below_conduction_band_eV": null}], "formation_energy_with_fermi_level_at_valence_band_top_eV": {"+1": -0.75, "0": 0.94, "-1": 3.44, "-2": 6.29}, "formation_energy_with_fermi_level_in_mid_gap_eV": 0.56, "growth_for_these_energies": {"favours_the_defect": "most", "chemical_potentials_from_elements_at_0_K_eV": {"W": -1.86, "Ta": -3.32}, "in_equilibrium_with": ["solid Tl₃TaS₄ from the Materials Project", "solid WS₂ from the Materials Project", "solid TlCu₂S₂ from the Materials Project"]}, "unpaired_electrons": {"+1": 0, "0": 1, "-1": 2}, "capture_of_a_carrier": {"charge_before": 0, "captures": "hole", "zero_phonon_line_eV": 1.69, "relaxation_energy_eV": 0.35, "mean_phonon_energy_meV": 31, "huang_rhys_factor": null, "classical_barrier_to_nonradiative_capture_eV": 1.25, "emission_peak_if_radiative_eV": 1.33, "emission_width_at_300_K_eV": 0.34}}, "structure": {"cell": {"a": 19.234, "b": 5.514, "c": 7.237, "beta": 96.31}, "sites": [["Tl", "2a", 0, 0, 0], ["Tl", "4c", 0.1785, 0.5091, 0.2071], ["Cu", "2b", 0, 0.747, 0.5], ["Cu", "4c", 0.1263, 0.2452, 0.6808], ["Ta", "4c", 0.1317, 0.7449, 0.6911], ["S", "4c", 0.0383, 0.5094, 0.7564], ["S", "4c", 0.0945, 0.9798, 0.436], ["S", "4c", 0.1663, 1.0016, 0.9319], ["S", "4c", 0.2191, 0.4918, 0.6293]], "relaxed_in": "r²SCAN+rVV10", "starting_structure": "a calculated one from the Materials Project"}, "ground_state": {"method": "r²SCAN+rVV10", "program": "our DFT code", "energy_above_hull_meV_per_atom": 0, "magnetic_order": "none"}, "notes_on_the_results": {"notes": ["Aligned by the mean electrostatic potential, HSE06's valence-band top lies 0.49 eV below r²SCAN+rVV10's, and its conduction-band bottom 0.17 eV above r²SCAN+rVV10's, whose gap is 1.96 eV with the supercell's settings. These values leave out spin–orbit coupling, which narrows the ground state's gap by 0.22 eV. Unless it is said below, a deep level stays put while those edges move, so its depth changes by that edge's shift.", "At the level (+1/0) the electron is localised on a single W (one with 4 S neighbours). Its energy is taken from the orbital that it fills, in the distorted cell with that orbital empty, since r²SCAN would spread it out, and moves with the conduction-band bottom from r²SCAN to HSE06. The level (0/−1) isn't settled, since if the localised electron comes out too deep, it comes out too near the conduction band. The crossing (+1/−1) doesn't depend on that, and lies 2.10 eV above the valence-band top.", "At a charge of +1, it has 4 S at 2.20 to 2.25 Å and 3 Cu at 2.71 Å, where Ta had 4 S at 2.27 to 2.31 Å and 3 Cu at 2.76 Å. At a charge of −1, with two unpaired electrons and 75% of the atoms' spin on one W, it has 4 S at 2.29 to 2.32 Å and 3 Cu at 2.75 Å, where Ta had 4 S at 2.27 to 2.31 Å and 3 Cu at 2.76 Å. At a charge of 0 the defect has the localised electron. 64% of its orbital is on one W. The W's 4 bonds to S, of 2.20 to 2.25 Å, lengthen by between 0.01 and 0.04 Å. Farther out, three Tl at 3.97 to 4.09 Å move most, by 0.15 to 0.20 Å inwards.", "At a charge of 0 the defect can capture a hole from the valence-band top, which frees 1.69 eV. The atoms then move, by 5.9 amu^½ Å in mass-weighted distance, and give 0.35 eV to phonons, so the emission peaks at 1.33 eV. Of that relaxation, 0.17 eV is the correction for the cell's size, mostly for the ions' polarisation beyond it. The motion and its forces are only those within the cell. By the forces that set off that motion, the phonons' mean energy is 31 meV, and so the Huang–Rhys factor is 11. That makes the band 0.25 eV wide at half its height in the cold, and 0.34 eV at 300 K. The two states' parabolas cross 1.3 eV up, which is the classical barrier to capture without light. Any error in HSE06's gap passes into these energies. Stiff modes rule the phonons' mean energy, and far softer ones the atoms' motion, so that Huang–Rhys factor can't be trusted. In our tests in GaN, this method's emission peaks were 0.15 to 0.9 eV too low.", "These numbers aren't settled, and are only for information. Counted from the valence-band top, the runs put the level (0/−1) at 2.51 eV.", "With the Fermi level less than 0.75 eV above the valence-band top its energy is below zero, so it would form until it had pushed the Fermi level back."], "on_the_method": {"known_error": "Twenty donors' levels were 0.15 eV from measured ones on average, but the seven deeper than 0.1 eV were 0.4 off and the worst 1.4; formation energies were 0.5 eV off for Schottky and Frenkel pairs, nearly all in halides, and a like calculation of neutral oxygen vacancies was 0.8 eV off."}}, "run_times": {"this_property": ["Our DFT code, r²SCAN single point (16 atoms, 30 k-points): 19 s on 4 vCPUs (AMD EPYC).", "Our DFT code, r²SCAN single point (16 atoms, 135 k-points): 12 s on 16 vCPUs (AMD EPYC).", "Our DFT code, r²SCAN single point with band energies, 2 runs (16 atoms, 30 k-points): 11 s (bands at 27 k-points) and 27 s (bands at 79 k-points) on 16 vCPUs (AMD EPYC).", "Our DFT code, HSE06 single point with band energies (16 atoms, 30 k-points, bands at 2 k-points): 3.1 min on 16 vCPUs (Intel Xeon).", "Our DFT code, r²SCAN single point with band energies (16 atoms, 48 k-points, bands at 4 k-points): 36 s on 4 vCPUs (Intel Xeon).", "Our DFT code, r²SCAN DFPT Γ-point phonons, permittivity and Born charges with their ground state (16 atoms, 48 k-points, further k-points of its own for the field's response): 2.4 min on 16 vCPUs (Intel Xeon).", "Our DFT code, r²SCAN DFPT Γ-point phonons with their ground state (16 atoms, 162 k-points): 4.1 min on 16 vCPUs (Intel Xeon).", "pydefect, finite-size charge corrections, 32 runs: 2 to 4 s each on 4 vCPUs (AMD EPYC), summing to 91 s.", "Its runs, timed or not, include those on the perfect crystal, and any on an element, but not those behind its hull of competing phases."]}}